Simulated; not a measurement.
{"material": "amorphous Si₆₃Al₃₇ oxide", "nominal_atomic_percent": {"Al": 13.14, "O": 64.48, "Si": 22.38}, "how_its_cells_were_made": "The learned potential PET-MAD-S 1.6 cooled 6 melts of about 101 atoms (starting temperature 4000 to 4500 K) at 88 to 99 K/ps, with its pressure corrected to DFT's, to 45% of their starting temperature, and then to 300 K in a few ps. VASP, in r²SCAN+rVV10 without spin, then relaxed each glass's atoms and volume at 0 K. Springs kept the hot anions from pairing. So fast a quench leaves more disorder than a real glass has, and the composition may really crystallise or unmix.", "cell": "Number 6 of 6. One cell's values scatter about the glass's.", "atoms_in_the_cell": {"Al": 14, "O": 67, "Si": 23}, "structure": {"method": "A learned potential's quench, last relaxed in r²SCAN+rVV10 by our DFT code.", "cubic_cell_side_angstrom": 11.58, "positions_angstrom": {"Al": [[6.96, 0.31, 3.14], [4.79, 2.03, 7.91], [0.18, 11.07, 8.83], [7.29, 4.96, 7.38], [3.49, 7.19, 3.91], [3.03, 6.79, 7.15], [4.5, 11.57, 5.64], [6.91, 0.79, 5.8], [0.05, 1.5, 3.1], [1.74, 1.39, 7.98], [0.43, 11.18, 5.6], [11.54, 2.66, 5.95], [2.69, 0.99, 10.37], [4.89, 9.77, 2.5]], "O": [[6.41, 9.95, 11.39], [1.48, 10.07, 4.81], [2.72, 2.2, 0.01], [1.4, 10.06, 0.56], [8.25, 1.42, 8.78], [10.24, 2.95, 9.67], [10.19, 4.2, 0.42], [5.89, 11.5, 4.58], [2.53, 5.28, 6.45], [2.57, 6.66, 2.57], [5.68, 11.4, 1.86], [10.89, 8.44, 0.43], [4.96, 6.45, 4.3], [2.23, 6.89, 8.7], [1.53, 2.78, 6.89], [8.3, 0.18, 4.38], [6.58, 5.69, 8.73], [9.64, 1.68, 0.34], [8.39, 9.14, 4.72], [10.97, 3.01, 2.78], [10.43, 10.52, 5.66], [3.36, 0.89, 4.69], [5.91, 2.6, 9.08], [6.92, 2.49, 5.56], [8.53, 3.88, 7.8], [10.41, 10.87, 0.01], [8.82, 8.66, 2.11], [4.48, 6.56, 10.08], [3.72, 10.17, 6.22], [2.65, 3.4, 4.64], [6.46, 9.26, 2.96], [8.09, 11.21, 6.72], [3.99, 2.56, 2.48], [0.3, 9.67, 9.8], [3.46, 11.18, 10.92], [3.9, 9.36, 1.2], [10.64, 0.27, 2.41], [3.33, 1.46, 8.73], [6.37, 8.22, 9.32], [10.11, 11.24, 8.45], [1.01, 11.53, 7.25], [4.7, 7.13, 7.5], [2.31, 6.35, 11.43], [9.27, 6.48, 0.74], [7.02, 5.67, 5.9], [4.16, 3.22, 6.84], [3.78, 9.07, 3.79], [7.94, 3.21, 10.74], [10.43, 2.12, 7.18], [2.72, 7.74, 5.54], [7.47, 6.91, 3.64], [5.47, 0.72, 6.94], [1.79, 1.82, 2.62], [6.5, 4.44, 3.69], [11.2, 4.12, 5.14], [1.07, 0.88, 9.57], [2.94, 8.68, 10.44], [8.87, 3.43, 4.32], [7.69, 10.43, 9.23], [8.12, 11.44, 1.42], [9.97, 5.35, 2.96], [6.65, 0.94, 11.03], [0.27, 1.24, 4.87], [8.49, 8.55, 10.96], [7.06, 2.01, 2.93], [2.22, 4.29, 1.49], [0.28, 6.0, 1.36]], "Si": [[8.58, 11.36, 8.32], [10.27, 4.02, 3.82], [7.31, 3.1, 4.08], [8.92, 10.56, 5.27], [9.46, 2.71, 8.28], [2.94, 7.1, 10.14], [10.36, 5.49, 1.39], [6.67, 11.34, 0.55], [1.89, 5.88, 1.33], [3.06, 2.13, 3.75], [9.74, 0.27, 1.1], [7.78, 8.45, 3.35], [5.52, 6.89, 8.87], [9.34, 8.07, 0.68], [2.86, 9.35, 5.16], [2.8, 3.76, 6.23], [9.53, 3.06, 11.14], [2.95, 9.81, 0.0], [0.01, 9.74, 11.37], [7.23, 9.2, 10.21], [7.08, 2.09, 10.0], [6.45, 5.89, 4.4], [2.71, 2.79, 1.45]]}}, "density": {"method": "The volume that VASP's r²SCAN+rVV10 gave after the learned potential's quench.", "known_error": "It was 4% from the measured density (root mean square) in 45 oxide glasses and dense films.", "g_per_cm3": 2.24}, "thermal_conductivity": {"method": "Calculated by the harmonic theory of Allen and Feldman, in r²SCAN+rVV10 without spin, by our plane-wave PAW DFT code. That relaxed the cell's atoms again at its volume, to 0.003 eV/Å, and found its force constants by perturbation theory, at 500 eV and Γ. They were interpolated to 4×4×4 wavevectors, with the long-ranged forces of the Born charges. A mode's diffusivity sums its couplings to the others by the heat flux, and we gave that sum's delta function a Gaussian's standard deviation of 1.4 meV, which is four spacings of the lower half of the modes. The modes have Bose–Einstein statistics, and the structure is frozen at every temperature. Anharmonicity, the long free paths of sound waves, any electrons' heat and a film's interfaces are left out.", "known_error": "It usually reads low, and it failed its check on films. For about 55 bulk oxide glasses at room temperature, it gave a median 0.8 of the measured value, and 0.65 to 1.1 for eight in ten. About a quarter of those were measured as diffusivities, which we multiplied by our own heat capacities. For 19 oxide and nitride films the median was 0.8 too, but that range was 0.5 to 1.6, and it predicted the changes between one laboratory's films no better than assuming none. In–Zn and In–Ga–Zn oxides read 0.45 to 0.75, and no oxide of Hf or Zr could be checked. Other temperatures are nearly unchecked, and the cold values can be much lower still, as Si₃N₄'s was at 100 K.", "at_300_k_w_per_m_k": 0.912, "along_x_y_and_z_at_300_k_w_per_m_k": [0.873, 0.881, 0.983], "by_temperature_w_per_m_k": {"100 K": 0.449, "150 K": 0.629, "200 K": 0.754, "250 K": 0.845, "300 K": 0.912, "400 K": 1.0, "500 K": 1.06, "600 K": 1.1}}, "dielectric_response": {"method": "Perturbation theory in r²SCAN+rVV10 by our DFT code, on a shifted 2×2×2 mesh, with the ions' part from the harmonic modes at Γ. One soft mode can dominate that part in a cell.", "known_error": "These weren't themselves checked against measurements. In 356 oxide cells both constants were a median 2% above those of a method in VASP, whose static constant erred by about 25% against measured oxides. That one was 1.6 to 1.8 times too high for five of nine films with much La or Zr, and only 0.4 to 0.6 of the four highest measured constants, those of Nb₂O₅, SrTa₂O₆, LaLuO₃ and a bismuth borate.", "electronic_dielectric_constant": 2.19, "static_dielectric_constant": 4.48, "mean_born_charges_e": {"Al": 2.61, "O": -1.63, "Si": 3.16}}, "run_times": ["r²SCAN+rVV10 relaxation, perturbation theory with a field and Allen–Feldman sums in our DFT code (104 atoms): 474 s on 16 vCPUs (AMD EPYC)."]}